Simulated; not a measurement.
{"formula": "CeInSiS4", "space_group": "P-1", "property": "effective masses", "method": {"name": "r²SCAN+rVV10 without spin–orbit coupling or phonons, as the bare bands' conductivity masses, averaged over each edge's carriers at 300 K", "program": "The DFT code and BoltzTraP2 26.3.1"}, "notes": ["A carrier's mass is the harmonic mean over directions.", "The distance to the next band is the least at one k-point, among the states within 0.1 eV of the edge.", "Spin–orbit coupling on its heavy atoms can change the masses markedly.", "The moments are held in their order, which a real crystal may have lost at 300 K. Another order, even of nearly the same energy, can halve or double a heavy mass.", "Values are capped at 50 mₑ. A heavier mass is only rough, and the interpolation's noise can make it far too light.", "The remaining notes are on the crystal's structure and ground state.", "r²SCAN leaves the 4f electron of trivalent Ce at the Fermi level, which can make an insulator a metal. A partly filled 4f shell has several states in r²SCAN, and a calculation can end in one that is up to 0.1 eV per atom above the lowest.", "r²SCAN+rVV10 can choose the wrong magnetic order, or give one to a crystal that really has none."], "caution": "Some of these results are doubtful; see the notes after them.", "structure": {"cell": {"a": 6.535, "b": 6.541, "c": 8.531, "alpha": 89.21, "beta": 72.13, "gamma": 87.65}, "sites": [["Ce", "2i", 0.2369, 0.2318, 0.445], ["In", "2i", 0.2651, 0.257, 0.9286], ["Si", "2i", 0.212, 0.7503, 0.6902], ["S", "2i", 0.0071, 0.499, 0.7233], ["S", "2i", 0.0067, 0.9932, 0.263], ["S", "2i", 0.3958, 0.7646, 0.4351], ["S", "2i", 0.4062, 0.7365, 0.8458]], "relaxed_in": "r²SCAN+rVV10", "starting_structure": "a calculated one from the Alexandria database"}, "values": {"electron_mass_mₑ": "over 50", "electron_masses_by_direction_mₑ": {"at 18° from a": "over 50", "at 21° from the normal to the ac plane": "over 50", "at 19° from [10−1]": "over 50"}, "electron_density_of_states_mass_mₑ": 28, "effective_density_of_conduction_states_at_300_K_per_cm3": 3.6e+21, "distance_to_the_next_conduction_band_of_its_spin_eV": 0.0, "hole_mass_mₑ": "over 50", "hole_masses_by_direction_mₑ": {"at 7° from [11−1]": "over 50", "at 3° from [111]": "over 50", "at 12° from [1−10]": "over 50"}, "hole_density_of_states_mass_mₑ": 24, "effective_density_of_valence_states_at_300_K_per_cm3": 2.9e+21, "distance_to_the_next_valence_band_of_its_spin_eV": 0.03}, "ground_state": {"method": "r²SCAN+rVV10", "program": "dft", "energy_above_hull_meV_per_atom": 41, "magnetic_order": "antiferromagnetic"}, "notes_on_the_results": {"notes": ["Electrons: 57 mₑ at 18° from a, 130 at 21° from the normal to the ac plane and 210 at 19° from [10−1], with a harmonic mean of 100. Their density-of-states mass, with all bands and valleys, is 27.6 mₑ. At the edge's own wavevector, the next band of its spin lies 0.03 eV higher. Among the states within 0.1 eV of the edge, that vertical distance falls to zero.", "Holes: 490 mₑ at 7° from [11−1], 1400 at 3° from [111] and 5700 at 12° from [1−10], with a harmonic mean of 1000. Their density-of-states mass, with all bands and valleys, is 23.9 mₑ. At the edge's own wavevector, the next band of its spin lies 0.04 eV lower. Among the states within 0.1 eV of the edge, that vertical distance falls to about 0.03 eV.", "The gap of these bands, 0.99 eV, is well under HSE06's, 2.72, so their edges may be other states than the real ones, or have other shapes.", "The conduction band may be cerium's 4f, which r²SCAN misplaces.", "The magnetic cell is twice as large as the crystal's primitive cell. That folds the bands, so the next band can be the same one, brought from another wavevector.", "The interpolation failed our checks on a uniform k-mesh of 96 points, so these masses are from one of 210, with any finer points near the band edges.", "A check of the slopes at some points suggests that the interpolation makes the electrons about 12% too heavy.", "The remaining notes are on the crystal's structure and ground state.", "The crystal's relaxation began in space group P2_1/m with 14 atoms in the primitive cell, and didn't keep that symmetry.", "Beside the open 4f shell of trivalent Ce, the gap in r²SCAN+rVV10 usually opens at the 4f levels, and one of this size was typically a third of HSE06's in our tests."], "on_the_method": {"known_error": "We have no test on magnets or on bands as narrow as its electrons' and holes', whose masses depend strongly on the functional, and whose real carriers often hop as small polarons."}}, "run_times": {"this_property": ["r²SCAN+rVV10 single point with band energies, 10 runs (28 atoms, 60 k-points, spin-polarised): from 66 s (bands at 1 k-point) to 9.4 min (bands at 320 k-points) on 16 vCPUs, summing to 46 min.", "BoltzTraP2, band interpolation and Boltzmann transport, 2 runs (28 atoms, 18 bands): 4 s (50 irreducible k-points) and 4 s (242 irreducible k-points) on 4 vCPUs.", "Together these used 12 vCPU-hours."]}}